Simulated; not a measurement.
{"subject": "InGaZnO₄ with Be on 25% of the Zn sites (3.1×10²¹ cm⁻³)", "series": ["Dopants on 25% of the Zn sites of InGaZnO₄ (3.1×10²¹ cm⁻³)", "Be on Zn in InGaZnO₄"], "host": {"name": "InGaZnO₄", "space_group": "R3m", "conventional_vectors_ang": {"a": [-1.655, 2.867, 0.0], "b": [3.311, 0.0, 0.0], "c": [0.0, 0.0, -25.765]}, "about": "Its lattice was relaxed beforehand in our DFT code, with r²SCAN. It's a crystal with its Ga and Zn in separate layers. Real IGZO has those mixed, and in transistors is mostly amorphous.", "conduction_edge_at": "Γ", "valence_edge_at": "0.33 of the way from Γ to Z"}, "cell": {"about": "One neutral dopant in a periodic cell with the undoped lattice, so the dopants form an ordered array, all of them substitutional, with no pairs, clusters or compensating defects. It doesn't show whether so much can be dissolved, or how much of it would be active in a real sample. In particular, one neutral dopant can't form a negative DX centre by taking another's electron.", "formula": "Zn3In4Ga4O16Be", "nearest_dopants_apart_ang": 6.6, "vectors_ang": [[-3.311, 5.734, 0.0], [6.621, 0.0, 0.0], [0.0, -3.823, -8.588]]}, "structure": {"method": "r²SCAN in VASP 6.6.1 (our patched build), on a k-mesh of 4×4×4, shifted off Γ, with our own optimiser. PBEsol first relaxed 6 starts with no symmetry in a cell of 63 atoms: the dopant on its site, with its neighbours moved out or in, with a bond broken in either of two ways, and shaken. r²SCAN then relaxed the lowest few there, each with the symmetry that it nearly had, and the best once more with no symmetry and a bond stretched. The lowest, and up to three others that might be lower at this concentration, were then relaxed in this cell. A form with less symmetry is taken only if it's lower by about 0.03 eV. In r²SCAN, a dopant whose valence differs from the replaced atom's began with a moment, and unless one is given lost it, or was lower without it. A hybrid's own relaxation, which wasn't run, might trap a carrier that this leaves free.", "site": "Zn site, beside 4 O", "point_group": "3m", "keeps_the_site's_symmetry": true, "dopant's_move_ang": 0.07, "bonds_ang": ["O 1.691", "O 1.780", "O 1.780", "O 1.780"], "the_replaced_atom's_bonds_ang": ["O 1.969", "O 1.993", "O 1.993", "O 1.993"], "atoms_near_the_dopant_ang": ["Be 0.000 0.000 0.000", "O 0.000 0.000 -1.691", "O 1.458 -0.842 0.576", "O -1.458 -0.842 0.576", "O 0.000 1.684 0.576", "O 0.000 0.000 2.783", "Ga 1.634 -0.943 2.573", "Ga -1.634 -0.943 2.573", "Ga 0.000 1.887 2.573"]}, "lattice_strain": {"method": "r²SCAN in VASP 6.6.1 (our patched build): the doped cell's stress, less the undoped cell's and corrected for the plane waves' cutoff and the forces left on its atoms, over the host's stiffness. This is the strain that would free the cell, to first order, averaged over the dopant's orientations. It includes the free carriers' own effect. The bands below are at the undoped lattice, and the gap's further change is the undoped host's under this strain, in r²SCAN.", "known_error": "Against measured lattices, for 17 dopants in Si, Ge, diamond, GaAs, GaSb and two oxides, the median error in the strain over the dopants' density was 0.25 Å³, or 9%, with every sign right, which passed our check. In those oxides, Nb's in SrTiO₃ was 1% too large, and Sn's in In₂O₃ 37% too small. It has no layered host.", "mean_linear_strain_percent": -0.994, "by_axis_percent": {"across c": -0.546, "along c": -1.89}, "linear_strain_over_the_dopants'_density_ang3": -3.24, "gap's_further_change_eV": 0.138}, "bands": {"method": "Each method is a self-consistent run in VASP 6.6.1 (our patched build) on the structure above, with a Gaussian smearing of 0.08 eV and no spin–orbit coupling. Our own script unfolds its orbitals by projecting them on the host's Bloch states. A doped cell's band edge is where most of the weight of the host's edge state has gone, so the dopant's own states may lie in the gap beyond it. Where the dopant splits degenerate states, an edge or valley is the mean of those that fold onto one k-point of the cell. Changes are from the same cell with no dopant, and an edge's own shift is against the mean potential at the cores of the host's atoms beyond the dopant's neighbours. A share on an atom is that of the weight within all the atoms' spheres. Carriers count as free where over half of their orbital (or 35%, if that gives a whole number of them) lies on the host's few states nearest the edge, or nearly all on its nearest dozen, and the edge itself holds some. Two filled orbitals that share one such state evenly count as one. The plane waves reach 430 eV, with the PAW files Be_GW, Ga_d_GW, In_d_GW, O_GW and Zn_GW. The array folds host states near the conduction edge onto each other, and the dopant's self-consistent potential mixes them. The scattering potential is the root-mean-square matrix element between those that first become nearly level, about 2.69 eV from the edge and 1.12 Å⁻¹ apart, times the cell's volume. Where a second band is nearly level at the same wavevector, the mean includes the element with it too, which may be zero by symmetry. In the Born approximation the rate of scattering between them goes as its square. It isn't a mobility, and says nothing of scattering between other states. It's left out where the dopant mixes them strongly with further levels.", "known_error": "For 11 isovalent dopants in tetrahedral hosts and In₂O₃, HSE06's change of gap, with the lattice free, always had the measured sign, and a median error of 0.02 eV, or 18% (15 to 34% in the meta-GGAs). It missed our check on the differences between one host's dopants. In our tests on F in ZnO and Al in Si, a cutoff of 620 eV with finer grids moved the meta-GGAs' change of gap, Fermi level and mass by at most 1%. For Al in 54 atoms of Si, a finer k-mesh moved HSE06's by 3%, 1% and under 1%. The array's shape matters. For 147 dopants in two shapes of cell, scaled to one concentration, r²SCAN's change of gap differed by a median of 0.012 eV (28% of it), and for one in ten by over 0.04 eV, or more than its own size. ", "HSE06, a screened hybrid": {"k_mesh": "3×3×3, through Γ", "spin": "It was run without spin.", "outcome": "It gives no free carriers.", "undoped_gap_eV": 2.996, "gap_change_eV": 0.13, "conduction_edge": {"shift_eV": 0.045, "weight_kept_percent": 99, "on_the_dopant_percent": 1.4}, "valence_edge": {"shift_eV": -0.086, "weight_kept_percent": 68, "on_the_dopant_percent": 0.3}, "gap_between_the_cell's_filled_and_empty_bands_at_the_k_points_run_eV": 3.085, "conduction_band_at_the_level_that_one_electron_for_each_dopant_would_reach": {"slope_over_the_undoped_band's": 0.97, "at_each_pair_of_k_points": [0.97, 0.97], "with_only_the_seven_nearest_put_down_to_the_array": 0.97, "with_the_array's_own_slowing": 0.96, "weight_kept_percent": 95, "on_the_dopant_percent": 0.8, "mostly_in_its_shell": "s", "on_the_replaced_atom_when_undoped_percent": 2.0}, "scattering_potential_for_electrons_eV_ang3": 18.0}, "r²SCAN, a meta-GGA": {"k_mesh": "6×6×6, shifted off Γ", "spin": "It was run without spin.", "outcome": "It gives no free carriers.", "undoped_gap_eV": 1.748, "gap_change_eV": 0.21, "conduction_edge": {"shift_eV": 0.055, "weight_kept_percent": 99, "on_the_dopant_percent": 1.4}, "valence_edge": {"shift_eV": -0.155, "weight_kept_percent": 69, "on_the_dopant_percent": 0.2}, "gap_between_the_cell's_filled_and_empty_bands_at_the_k_points_run_eV": 1.945, "conduction_band_at_the_level_that_one_electron_for_each_dopant_would_reach": {"slope_over_the_undoped_band's": 0.97, "at_each_pair_of_k_points": [0.97, 0.97], "with_only_the_seven_nearest_put_down_to_the_array": 0.96, "with_the_array's_own_slowing": 0.96, "weight_kept_percent": 95, "on_the_dopant_percent": 0.7, "mostly_in_its_shell": "s", "on_the_replaced_atom_when_undoped_percent": 1.9}, "scattering_potential_for_electrons_eV_ang3": 18.0}, "TASK, a meta-GGA made for band gaps": {"k_mesh": "6×6×6, shifted off Γ", "spin": "It was run without spin.", "outcome": "It gives no free carriers.", "undoped_gap_eV": 2.669, "gap_change_eV": 0.225, "conduction_edge": {"shift_eV": 0.046, "weight_kept_percent": 99, "on_the_dopant_percent": 1.2}, "valence_edge": {"shift_eV": -0.179, "weight_kept_percent": 70, "on_the_dopant_percent": 0.2}, "gap_between_the_cell's_filled_and_empty_bands_at_the_k_points_run_eV": 2.881, "conduction_band_at_the_level_that_one_electron_for_each_dopant_would_reach": {"slope_over_the_undoped_band's": 0.97, "at_each_pair_of_k_points": [0.97, 0.97], "with_only_the_seven_nearest_put_down_to_the_array": 0.96, "with_the_array's_own_slowing": 0.95, "weight_kept_percent": 95, "on_the_dopant_percent": 0.6, "mostly_in_its_shell": "s", "on_the_replaced_atom_when_undoped_percent": 1.9}, "scattering_potential_for_electrons_eV_ang3": 21.0}, "LAK, a meta-GGA made for gaps and bonding": {"k_mesh": "6×6×6, shifted off Γ", "spin": "It was run without spin.", "outcome": "It gives no free carriers.", "undoped_gap_eV": 1.981, "gap_change_eV": 0.21, "conduction_edge": {"shift_eV": 0.047, "weight_kept_percent": 99, "on_the_dopant_percent": 1.3}, "valence_edge": {"shift_eV": -0.163, "weight_kept_percent": 69, "on_the_dopant_percent": 0.2}, "gap_between_the_cell's_filled_and_empty_bands_at_the_k_points_run_eV": 2.179, "conduction_band_at_the_level_that_one_electron_for_each_dopant_would_reach": {"slope_over_the_undoped_band's": 0.97, "at_each_pair_of_k_points": [0.97, 0.97], "with_only_the_seven_nearest_put_down_to_the_array": 0.96, "with_the_array's_own_slowing": 0.96, "weight_kept_percent": 95, "on_the_dopant_percent": 0.7, "mostly_in_its_shell": "s", "on_the_replaced_atom_when_undoped_percent": 2.0}, "scattering_potential_for_electrons_eV_ang3": 20.0}, "agreement": "The methods agree on the number of free carriers. At the undoped lattice the gap widens in HSE06, r²SCAN, TASK and LAK."}, "run_times": ["PBEsol relaxation of a doped cell in VASP, 6 runs (63 atoms): 222 to 397 s each on 8 vCPUs (AMD EPYC, Intel Xeon).", "r²SCAN relaxation of a doped cell in VASP, 2 runs (63 atoms): 1,642 to 4,885 s each on 32 vCPUs (AMD EPYC, Intel Xeon).", "r²SCAN relaxation of a doped cell in VASP (28 atoms): 1,085 s on 8 vCPUs (AMD EPYC).", "r²SCAN stress of the doped cell in VASP (28 atoms): 958 s on 16 vCPUs (Intel Xeon).", "r²SCAN stress of the undoped cell in VASP (28 atoms): 1,023 s on 16 vCPUs (AMD EPYC).", "r²SCAN bands of the doped cell in VASP (28 atoms): 718 s on 16 vCPUs (Intel Xeon).", "r²SCAN bands of the undoped cell in VASP (28 atoms): 681 s on 16 vCPUs (AMD EPYC).", "TASK bands of the doped cell in VASP (28 atoms): 556 s on 16 vCPUs (Intel Xeon).", "TASK bands of the undoped cell in VASP (28 atoms): 800 s on 16 vCPUs (Intel Xeon).", "LAK bands of the doped cell in VASP (28 atoms): 569 s on 16 vCPUs (AMD EPYC).", "LAK bands of the undoped cell in VASP (28 atoms): 643 s on 16 vCPUs (AMD EPYC).", "HSE06 bands of the doped cell in VASP (28 atoms): 1,855 s on 32 vCPUs (Intel Xeon).", "HSE06 bands of the undoped cell in VASP (28 atoms): 2,366 s on 32 vCPUs (AMD EPYC)."]}